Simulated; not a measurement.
{"formula": "Pb2As3O6Cl", "space_group": "Pnma", "property": "Bader charges", "method": {"name": "r²SCAN+rVV10, with Bader's analysis of the density", "program": "our DFT code", "known_error": "In our tests on over 100 crystals, our DFT code's and VASP's mean charges of an element differed by 0.01 e in the median, and by about 0.3 e at most, in perchlorates, where our DFT code's match a calculation with all the electrons."}, "notes": ["Sites are numbered by element in the order of the structure's list, and are given only where an element's atoms differ by 0.05 e or more.", "A Bader charge is not an oxidation state: in a salt it's usually smaller, and in an alloy it also counts how the atoms share the space.", "Our own script averages the atoms' charges, and gives any maximum of the density on a bond between two like atoms of a non-metal or metalloid to those atoms.", "The values leave out spin–orbit coupling.", "The remaining notes are on the crystal's structure and ground state.", "The gap in r²SCAN+rVV10 is typically 20 to 30% too narrow, by our tests.", "With spin–orbit coupling a gap in r²SCAN+rVV10 is usually too narrow, so it needn't be nearer the real one than the gap without."], "caution": "The crystal's structure or ground state is in some doubt; see the notes after the results.", "values": {"mean_charges_e": {"Pb": 1.43, "As": 1.77, "O": -1.23, "Cl": -0.75}, "charges_of_unlike_sites_e": {"Pb1": 1.47, "Pb2": 1.4}, "mean_basin_volumes_Å3": {"Pb": 22.7, "As": 17.1, "O": 14.1, "Cl": 28.8}}, "structure": {"cell": {"a": 19.363, "b": 5.364, "c": 8.104}, "sites": [["Pb", "4c", 0.0583, 0.25, 0.1083], ["Pb", "4c", 0.358, 0.25, 0.3295], ["As", "4c", 0.0425, 0.25, 0.6769], ["As", "4c", 0.1794, 0.25, 0.4573], ["As", "4c", 0.3317, 0.25, 0.7527], ["O", "4c", 0.138, 0.25, 0.6526], ["O", "4c", 0.3952, 0.25, 0.6], ["O", "8d", 0.0448, 0.0081, 0.8233], ["O", "8d", 0.127, 0.0018, 0.3724], ["Cl", "4c", 0.2147, 0.25, 0.0431]], "relaxed_in": "r²SCAN+rVV10", "starting_structure": "a measured one from the Crystallography Open Database"}, "ground_state": {"method": "r²SCAN+rVV10", "program": "our DFT code", "energy_above_hull_meV_per_atom": 0, "magnetic_order": "none"}, "notes_on_the_results": {"notes": ["The remaining notes are on the crystal's structure and ground state.", "The ground state's band edges weren't searched for again with spin–orbit coupling, so its gap with that may be too wide."]}, "run_times": {"this_property": ["Our DFT code, r²SCAN+rVV10 single point with Bader charges (48 atoms, 48 k-points): 43 s on 16 vCPUs (AMD EPYC)."]}}